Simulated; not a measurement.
{"formula": "Ni2Co(PO4)2", "space_group": "P2_1", "property": "lattice thermal conductivity", "of": {"temperature_K": 300}, "method": {"name": "the phonons' Boltzmann equation with three-phonon, four-phonon and isotope scattering but none by spins, and wave-like tunnelling between branches, on forces from r²SCAN+U", "program": "The DFT code, phono3py 4.13 and FourPhonon 1.3, with our own scripts for the force constants", "known_error": "In our test of r²SCAN near 300 K on 44 crystals that are bonded in three dimensions, it lay typically 13% above single crystals' measured values and 50% above polycrystals', and one in ten was off by a factor of 2. None of those was a metal or a magnet, or held hydrogen."}, "notes": ["The crystal is taken as perfectly ordered, and any mixing of its elements on one kind of site, as in a solid solution, would usually lower the conductivity, and greatly if their masses differ widely.", "The conductivity is a mean over directions, for the perfect lattice as it is at 0 K, whether or not that survives to this temperature.", "The force constants were fitted to the forces in 142 randomly displaced supercells, with Born charges found by perturbation theory with PBEsol+U, on the crystal as relaxed in that, with a U of 3.32 eV on Co and 6.2 eV on Ni.", "The forces are those of the antiferromagnetic state that was calculated, at 0 K. Heat that the spins carry is left out, and so is their scattering of phonons. That scattering would lower the lattice's part, above all where the spins are disordered. In our test at 300 K, MnF₂, MnO and MnTe, and NiO and Fe₂O₃ with a U, came out at 0.7 to 1.4 times their measured conductivities, but Cr₂O₃ at 3.4 times.", "The strongest bonds set the cubic forces' share, which says little of a loosely held atom.", "The carriers' medians are weighted by the heat that each mode carries, and that of the free path needn't be the product of the other two. These medians follow whichever modes still carry the heat, so more scattering can raise them.", "Branches are counted from the lowest at each wavevector.", "The phonons' mesh has 189 wavevectors, and a listed mode's share of the heat is that of all its equivalent wavevectors together. The modes nearest Γ also stand for the longer waves that the mesh misses, so their shares, and those of the lowest frequencies, depend on the mesh.", "Tunnelling between branches is in the conductivity, and is left out of the shares of the heat and of the medians.", "An element's sites are numbered in the order in which the structure lists them.", "The heat capacity and the diffusivity too are the vibrations' alone.", "Wavevectors q are in the reciprocal axes of the conventional cell.", "The remaining notes are on the crystal's structure and ground state.", "In our tests on oxides, the gap in r²SCAN with a U missed measured ones by 0.5 eV on average, and was about as often too wide as too narrow.", "r²SCAN+U can choose the wrong magnetic order, or give one to a crystal that really has none."], "structure": {"cell": {"a": 5.884, "b": 4.713, "c": 10.19, "beta": 91.17}, "sites": [["Ni", "2a", -0.0034, 0, 0.2529], ["Ni", "2a", 0.258, 0.5131, 0.4756], ["Co", "2a", 0.2622, 0.9804, 0.9765], ["P", "2a", 0.242, 0.4236, 0.1576], ["P", "2a", 0.25, 0.0773, 0.6531], ["O", "2a", 0.0356, 0.2327, 0.5869], ["O", "2a", 0.0282, 0.2678, 0.0934], ["O", "2a", 0.2244, 0.7464, 0.1515], ["O", "2a", 0.2325, 0.7542, 0.6466], ["O", "2a", 0.2449, 0.3067, 0.2987], ["O", "2a", 0.2476, 0.1913, 0.7945], ["O", "2a", 0.4374, 0.3105, 0.0747], ["O", "2a", 0.4475, 0.1977, 0.5745]], "relaxed_in": "r²SCAN+U (U = 2.4 eV on Ni and 2.3 eV on Co)", "starting_structure": "a calculated one from the Materials Project"}, "values": {"conductivity_W_per_m_K": 6.0, "conductivity_by_axis_W_per_m_K": {"a": 5.1, "b": 7.8, "c": 5.0}, "principal_conductivities_W_per_m_K": [4.1, 6.0, 7.8], "isotopically_pure_conductivity_W_per_m_K": 6.0, "conductivity_in_100_nm_grains_W_per_m_K": 4.0, "conductivity_by_axis_within_one_100_nm_grain_W_per_m_K": {"a": 3.4, "b": 5.2, "c": 3.5}, "frequency_below_which_heat_is_carried_in_100_nm_grains_cm-1": {"50%": 82, "90%": 174}, "percent_of_heat_by_the_lowest_three_branches_in_100_nm_grains": 66, "lattice_thermal_diffusivity_mm2_per_s": 2.3, "isochoric_heat_capacity_MJ_per_m3_K": 2.57, "heat_carriers": {"median_free_path_nm": 39, "median_speed_km_per_s": 3.3, "median_lifetime_ps": 9.9, "percent_of_heat_capacity_that_carries_half_the_heat": 0.78}, "frequency_below_which_heat_is_carried_cm-1": {"50%": 67, "90%": 140}, "percent_of_heat_by_frequency_cm-1": {"0 to 40": 13, "40 to 60": 30, "60 to 80": 18, "80 to 100": 14, "100 to 120": 10, "120 to 140": 5, "140 to 160": 2, "160 to 180": 2, "180 to 200": 1, "over 200": 5}, "percent_of_heat_by_branch": {"1": 27, "2": 29, "3": 20, "4": 7, "5": 5, "6": 1, "7 to 78": 11}, "modes_that_carry_the_most_heat": [{"branch": 3, "at": "q = (0, 1/9, 0)", "equivalent_wavevectors": 2, "frequency_cm-1": 56, "speed_km_per_s": 6.9, "lifetime_ps": 36, "percent_of_heat": 7.1}, {"branch": 2, "at": "q = (0, 1/9, 1/3)", "equivalent_wavevectors": 4, "frequency_cm-1": 49, "speed_km_per_s": 3.6, "lifetime_ps": 28, "percent_of_heat": 3.7}, {"branch": 2, "at": "q = (1/7, 1/9, 0)", "equivalent_wavevectors": 4, "frequency_cm-1": 44, "speed_km_per_s": 3.9, "lifetime_ps": 27, "percent_of_heat": 3.2}, {"branch": 3, "at": "q = (1/7, 0, 0)", "equivalent_wavevectors": 2, "frequency_cm-1": 51, "speed_km_per_s": 6.3, "lifetime_ps": 17, "percent_of_heat": 3.0}, {"branch": 3, "at": "q = (1/7, 1/9, 0)", "equivalent_wavevectors": 4, "frequency_cm-1": 72, "speed_km_per_s": 6.2, "lifetime_ps": 9.7, "percent_of_heat": 2.8}, {"branch": 1, "at": "q = (1/7, 0, 0)", "equivalent_wavevectors": 2, "frequency_cm-1": 27, "speed_km_per_s": 3.4, "lifetime_ps": 48, "percent_of_heat": 2.4}, {"branch": 2, "at": "q = (1/7, 0, 0)", "equivalent_wavevectors": 2, "frequency_cm-1": 28, "speed_km_per_s": 3.4, "lifetime_ps": 46, "percent_of_heat": 2.3}, {"branch": 1, "at": "q = (0, 1/9, 0)", "equivalent_wavevectors": 2, "frequency_cm-1": 25, "speed_km_per_s": 3.2, "lifetime_ps": 53, "percent_of_heat": 2.3}], "heat_capacity_weighted_anharmonic_linewidth_percent_of_frequency": 1.7, "cubic_forces_at_classical_thermal_displacements_percent_of_harmonic": 14, "four_phonon_percent_of_heat_carrying_phonons_scattering": 5, "tunnelling_percent_of_conductivity": 6}, "ground_state": {"method": "r²SCAN+U", "program": "dft", "energy_above_hull_meV_per_atom": 2, "magnetic_order": "antiferromagnetic"}, "notes_on_the_results": {"notes": ["The direction of the lowest principal value lies 43° from the normal to a and b.", "The conductivity would be 5% higher without four-phonon scattering, and unchanged in the relaxation-time approximation.", "Our own correction for the longest sound waves, which phono3py's mesh samples poorly, gives 17% of the conductivity.", "The grains' walls are taken to scatter every phonon. The conductivity in grains includes 0.36 W/(m K) of tunnelling, which was calculated again with the walls' scattering added to the modes' widths. The values by axis within one grain include tunnelling.", "Tunnelling isn't calculated again for the mean values without four-phonon scattering and with one isotope of each element, but is held at 0.36 W/(m K).", "By the fitted force constants, the lowest optical mode at Γ is 97 cm⁻¹, moving the atoms mostly along a, with 35% of its kinetic energy on O, 32% on Ni (29% on Ni1), 19% on P (13% on P1) and 15% on Co; and the lowest mode of the waves that double the cell, at q = (0, 0, 1/2), is 53 cm⁻¹, moving the atoms mostly along a, with 43% of its kinetic energy on Ni (26% on Ni2 and 17% on Ni1), 33% on O and 17% on P (12% on P2). A mode can be low because its atoms are heavy, so these shares needn't show which atom is held most loosely.", "A separate calculation of its harmonic spectrum, by frozen waves, found no imaginary mode at its own wavevectors."]}, "run_times": {"this_property": ["Drawing of randomly displaced supercells: 4 s on 4 vCPUs (Intel Xeon).", "r²SCAN+U single point, 101 runs (spin-polarised): from 82 s (78 atoms, 6 k-points) to 35 min (130 atoms, 6 k-points) on 4 vCPUs, summing to 11 h.", "r²SCAN+U single point, 36 runs (spin-polarised): from 31 s (104 atoms, 2 k-points) to 13 min (104 atoms, 2×2×2 k-mesh) on 16 vCPUs, summing to 85 min.", "r²SCAN+U single point, 9 runs (spin-polarised): from 5 s (78 atoms, 2×2×2 k-mesh) to 8 s (104 atoms, 6 k-points) on one H100 GPU, summing to 58 s.", "PBEsol+U single point, 3 runs (26 atoms, spin-polarised): from 56 s (36 k-points) to 7.5 min (128 k-points) on 4 vCPUs, summing to 10 min.", "PBEsol+U search for the lowest filling of the orbitals (26 atoms, 12 k-points, spin-polarised, light settings): 4.7 min on 4 vCPUs (Intel Xeon 6975P-C).", "PBEsol+U relaxation (26 atoms, 36 k-points, spin-polarised, 6 steps): 70 s on 4 vCPUs (AMD EPYC 9R45).", "PBEsol+U single point with band energies (26 atoms, 128 k-points, bands at 141 k-points, spin-polarised): 50 s on 16 vCPUs (AMD EPYC).", "PBEsol+U single point with band energies, 2 runs (26 atoms, 128 k-points, spin-polarised): 3.5 min (bands at 30 k-points) and 6.4 min (bands at 90 k-points) on 4 vCPUs (Intel Xeon Platinum 8488C).", "PBEsol+U DFPT permittivity and Born charges with their ground state (26 atoms, 36 k-points, 144-point k-mesh for the field's response in a reduced basis, spin-polarised): 8.4 min on 16 vCPUs (AMD EPYC).", "phono3py and FourPhonon, phonon Boltzmann transport with three-phonon scattering and randomly sampled four-phonon processes, after a fit of force constants to given forces (26 atoms, 189 three-phonon q-points): 18 min on 16 vCPUs (Intel Xeon).", "Together these used 74 vCPU-hours and 58 s of an H100."]}}